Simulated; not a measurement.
{"material": "amorphous Ga₆₅In₃₅ oxide", "family": "amorphous oxide semiconductors", "design": {"base": "Ga", "second": "In", "second_percent": 35, "third": null, "third_percent": 0, "fourth": null, "fourth_percent": 0}, "nominal_atomic_percent": {"Ga": 26.0, "In": 14.0, "O": 60.0}, "method": "One cell of this glass, which learned potentials quenched from the melt and DFT then relaxed. One cell's values scatter about the glass's. Springs kept the hot anions from pairing. So fast a quench leaves more disorder than a real glass has, and the composition may really crystallise or unmix. VASP then calculated the cells in r²SCAN+rVV10 at one k-point, without spin. A cell counts as relaxed if no force is over 0.15 eV/Å. A learned potential proposes how the ions follow a strain or a field, and directions in which it slides are pinned. That can leave one cell's modulus a fifth too high. The moduli are Voigt's averages, an upper bound. Neighbours are counted within 1.32 times the cation's usual distance to its three nearest anions, and their means are over the cations. The mean bond length averages each kind of bond's median. The formation energy is from the elements' crystals and molecules, whose runs had their own cutoff and k-meshes, with no correction. The electrons' responses are plain r²SCAN's. ε∞ is from our DFT code, by perturbation theory on a 3×3×3 mesh, with the cells as VASP had relaxed them. The ions' part of κ is VASP's, with Born charges from a finite field at one k-point. The spectrum is VASP's, of independent electrons on a 3×3×3 mesh, with the empty bands raised by HSE06's shift. Tauc's line is fitted where α is 30,000 to 200,000 per cm, and no gap is given where it ends well below the cells' lowest transitions. The index is at 633 nm, from our DFT code's ε∞, with that spectrum's dispersion.", "check_against_measurements": {"summary": "Against measurements on dense films and bulk glasses of oxides and oxynitrides, this method's mean error, and its root-mean-square error in a change, were: density 1% low and 5% (45 cases); Young's modulus 18% low and 21% (29 cases); index 1% high and 3% (34 cases); dielectric constant κ 3% low and 37% (76 cases); Tauc gap 13% low and 23% (31 cases, and 1 with no value). Over amorphous materials of all sorts, they were 1% high and 2% for 50 bond lengths, and 1% high and 13% for 53 coordination numbers. No formation energy or thermal conductivity was compared. Those cases had ε∞ from VASP's finite field at one k-point, so the index and κ with our DFT code's ε∞ haven't been compared with measurements.", "properties": {"density": {"bar": "met", "least_change_taken_as_resolved": "12%"}, "Young's modulus": {"bar": "missed, with an error in a change of 21% (23% among films), against a bar of 11% and 64% for predicting no change", "least_change_taken_as_resolved": "26%"}, "refractive index": {"bar": "missed, with an error in a change of 4.1% among films, against a bar of 3.5% and 19% for predicting no change", "least_change_taken_as_resolved": "7%"}, "dielectric constant κ": {"bar": "missed, with an error in a change of 37% (45% among films), against a bar of 15% and 90% for predicting no change", "least_change_taken_as_resolved": "57%"}, "mean bond length": {"bar": "missed, with an error in a change of 2.7% among films, against a bar of 2% and 22% for predicting no change", "least_change_taken_as_resolved": "4%"}, "mean coordination number": {"bar": "missed, with an error in a change of 13% (15% among films), against a bar of 10% and 69% for predicting no change", "least_change_taken_as_resolved": "17%"}}}, "atoms_in_the_cell": {"Ga": 26, "In": 14, "O": 60}, "density_g_per_cm3": 5.779, "youngs_modulus_gpa": 108.581, "mean_coordination": 4.975, "mean_bond_length_angstrom": 1.994, "formation_energy_ev_per_atom": -1.906, "static_dielectric_constant": 14.475, "refractive_index": 2.004, "bulk_modulus_gpa": 95.759, "shear_modulus_gpa": 41.411, "electronic_dielectric_constant": 3.861, "hse06_gap_between_levels_at_gamma_ev": 2.795, "failures": [], "structure_from_the_learned_potential": {"cubic_cell_side_angstrom": 10.85, "positions_angstrom": {"Ga": [[8.868, 8.176, 2.818], [0.991, 2.209, 0.279], [5.912, 10.178, 3.746], [2.485, 2.612, 6.379], [3.203, 8.425, 4.645], [7.113, 9.436, 0.641], [3.467, 3.928, 0.149], [10.591, 1.651, 8.11], [2.998, 0.379, 4.248], [1.962, 7.826, 9.683], [4.768, 6.848, 10.746], [9.84, 0.298, 2.35], [4.98, 5.127, 5.228], [3.893, 6.774, 7.727], [2.192, 10.504, 1.075], [3.387, 1.554, 9.075], [7.365, 7.344, 9.181], [5.696, 7.295, 2.787], [2.194, 10.311, 7.209], [8.88, 10.575, 5.055], [7.422, 5.299, 3.935], [9.866, 5.693, 5.062], [7.657, 4.841, 0.81], [2.4, 7.36, 1.775], [10.447, 6.466, 0.131], [8.514, 10.395, 7.978]], "In": [[5.595, 1.022, 6.584], [5.344, 9.561, 9.005], [10.47, 7.775, 7.704], [1.125, 4.472, 8.573], [9.955, 9.646, 10.666], [3.134, 3.132, 2.969], [8.71, 4.76, 8.292], [7.359, 7.835, 6.079], [10.382, 3.861, 2.418], [5.381, 3.853, 8.521], [7.255, 2.347, 3.296], [1.879, 5.806, 5.151], [8.456, 2.8, 6.116], [5.855, 1.601, 0.666]], "O": [[5.98, 7.846, 7.798], [4.149, 2.408, 7.188], [1.474, 6.422, 0.496], [10.092, 3.308, 7.353], [2.293, 0.944, 10.564], [1.855, 4.251, 6.631], [0.325, 4.943, 3.976], [0.189, 6.604, 6.121], [4.854, 5.288, 7.087], [7.312, 3.041, 1.171], [2.266, 9.917, 5.346], [9.717, 9.595, 3.62], [8.452, 6.842, 7.727], [8.416, 4.927, 5.88], [9.946, 0.161, 9.018], [9.065, 1.176, 3.79], [4.22, 6.796, 1.649], [6.991, 8.682, 2.413], [2.05, 7.478, 3.551], [7.259, 3.304, 7.893], [7.011, 1.653, 5.292], [2.931, 0.566, 2.466], [10.385, 5.638, 9.201], [6.138, 0.739, 2.583], [9.54, 5.031, 0.949], [6.045, 6.646, 4.649], [3.783, 10.762, 8.131], [7.45, 5.526, 9.905], [2.242, 6.294, 8.547], [8.639, 3.927, 3.522], [1.51, 8.882, 8.012], [9.484, 7.815, 1.13], [9.286, 0.833, 6.613], [2.401, 2.086, 4.624], [9.108, 9.126, 6.675], [1.538, 1.25, 7.378], [7.177, 9.681, 5.013], [5.69, 10.442, 0.021], [3.457, 4.797, 4.227], [0.048, 8.017, 9.796], [3.934, 7.876, 9.361], [0.201, 2.748, 9.606], [8.52, 10.608, 1.047], [8.666, 6.891, 4.182], [6.867, 5.874, 2.176], [4.638, 5.121, 10.173], [4.641, 8.771, 3.539], [4.474, 3.079, 1.444], [6.287, 7.842, 10.673], [5.068, 2.119, 9.677], [3.367, 7.197, 5.982], [8.126, 9.084, 9.542], [2.796, 3.356, 9.364], [10.682, 1.974, 1.7], [2.552, 8.798, 0.537], [4.673, 0.169, 4.943], [6.103, 4.002, 4.332], [0.377, 10.346, 1.317], [6.695, 10.768, 7.905], [1.892, 3.632, 1.257]]}}, "structure_relaxed_by_dft": {"cubic_cell_side_angstrom": 10.797, "positions_angstrom": {"Ga": [[8.82, 8.132, 2.816], [0.964, 2.206, 0.24], [5.887, 10.1, 3.727], [2.48, 2.635, 6.326], [3.17, 8.411, 4.626], [7.074, 9.39, 0.656], [3.391, 3.973, 0.137], [10.523, 1.662, 8.043], [2.994, 0.391, 4.204], [1.964, 7.803, 9.638], [4.748, 6.82, 10.698], [9.824, 0.283, 2.377], [4.937, 5.085, 5.207], [3.878, 6.731, 7.7], [2.207, 10.459, 1.06], [3.348, 1.562, 8.988], [7.331, 7.297, 9.139], [5.656, 7.237, 2.776], [2.18, 10.277, 7.147], [8.854, 10.499, 5.076], [7.373, 5.247, 3.933], [9.799, 5.669, 5.057], [7.619, 4.795, 0.8], [2.382, 7.312, 1.778], [10.403, 6.417, 0.146], [8.482, 10.35, 7.976]], "In": [[5.579, 1.037, 6.566], [5.315, 9.529, 8.943], [10.434, 7.754, 7.688], [1.093, 4.47, 8.497], [9.925, 9.604, 10.638], [3.15, 3.128, 2.942], [8.667, 4.717, 8.235], [7.334, 7.766, 6.046], [10.36, 3.811, 2.422], [5.411, 3.835, 8.491], [7.219, 2.304, 3.261], [1.861, 5.813, 5.11], [8.454, 2.794, 6.0], [5.79, 1.585, 0.649]], "O": [[5.967, 7.809, 7.761], [4.144, 2.441, 7.137], [1.483, 6.346, 0.499], [10.089, 3.35, 7.238], [2.252, 0.922, 10.466], [1.884, 4.285, 6.583], [0.31, 4.935, 3.962], [0.18, 6.577, 6.113], [4.871, 5.264, 7.064], [7.276, 2.995, 1.158], [2.194, 9.894, 5.29], [9.689, 9.532, 3.634], [8.433, 6.807, 7.69], [8.3, 4.934, 5.849], [9.927, 0.167, 9.008], [9.064, 1.179, 3.824], [4.187, 6.709, 1.653], [6.948, 8.643, 2.434], [1.996, 7.457, 3.548], [7.257, 3.225, 7.822], [6.993, 1.608, 5.251], [2.977, 0.606, 2.419], [10.308, 5.615, 9.17], [6.086, 0.716, 2.559], [9.49, 4.987, 0.971], [5.997, 6.599, 4.626], [3.784, 10.716, 8.041], [7.369, 5.443, 9.827], [2.218, 6.276, 8.505], [8.618, 3.864, 3.557], [1.499, 8.867, 7.984], [9.427, 7.763, 1.129], [9.27, 0.857, 6.617], [2.384, 2.092, 4.579], [9.084, 9.101, 6.646], [1.549, 1.278, 7.357], [7.139, 9.613, 5.014], [5.633, 10.371, 0.027], [3.428, 4.798, 4.176], [0.059, 7.979, 9.771], [3.932, 7.859, 9.312], [0.119, 2.773, 9.545], [8.488, 10.555, 1.075], [8.607, 6.869, 4.184], [6.847, 5.83, 2.17], [4.587, 5.115, 10.071], [4.583, 8.725, 3.483], [4.445, 3.098, 1.389], [6.298, 7.765, 10.674], [5.045, 2.086, 9.595], [3.361, 7.183, 5.961], [8.099, 9.039, 9.508], [2.721, 3.338, 9.325], [10.614, 1.933, 1.672], [2.57, 8.743, 0.535], [4.643, 0.131, 4.951], [6.037, 3.934, 4.289], [0.41, 10.239, 1.364], [6.675, 10.737, 7.892], [1.842, 3.618, 1.27]]}}, "run_times": ["r²SCAN response to a field in our DFT code, 4 runs (100 atoms): 26 to 39 s each on one H100."]}